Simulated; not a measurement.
{"formula": "AuAsO4", "space_group": "C2/c", "property": "band gap under pressure", "method": {"name": "r²SCAN, from cells of slightly less and more volume with the shape and atoms relaxed, at 0 K", "program": "dft", "known_error": "In our tests of r²SCAN on nine mostly stiff crystals without moments, the gap's dE/d ln V was on average 1.0 eV from the measured one and its dE/dP 7 meV per GPa, though a soft crystal's error per GPa can be many times that."}, "notes": ["The slopes leave out spin–orbit coupling, which can change them.", "The remaining notes are on the crystal's structure and ground state.", "In our tests on compounds of Rh, Ir, Pd, Pt or Au with oxygen or a halogen, the gap in r²SCAN was typically 30 to 50% narrower than HSE06's, which may itself be too wide."], "structure": {"cell": {"a": 8.029, "b": 5.881, "c": 7.849, "beta": 96.34}, "sites": [["Au", "4c", 0.25, 0.25, 0], ["As", "4e", 0, 0.0658, 0.25], ["O", "8f", 0.0212, 0.229, 0.0742], ["O", "8f", 0.1808, 0.086, 0.7826]], "relaxed_in": "r²SCAN", "starting_structure": "a calculated one from the Materials Project"}, "values": {"gap_slope_with_pressure_meV_per_GPa": 51.0, "gap_slope_with_log_volume_eV": -1.08, "least_direct_gap_slope_with_log_volume_eV": -1.37, "hydrostatic_bulk_modulus_GPa": 21.1}, "ground_state": {"method": "r²SCAN", "program": "dft", "energy_above_hull_meV_per_atom": 0, "band_gap_eV": 2.37, "band_gap_with_spin_orbit_eV": 2.39, "magnetic_order": "none"}, "notes_on_the_results": {"notes": ["With 2% less and more volume (steps of 0.02 in ln V), and the shape and atoms relaxed, the pressure changes by +0.45 and −0.39 GPa, which is a bulk modulus of 21.1 GPa. Each 1% of volume changes a by −0.11%, b by 1.28% and c by −0.12%, and the angles too.", "The r²SCAN gap changes by +20 meV when squeezed and by −23 meV when stretched, so dE/d ln V is −1.08 eV and dE/dP is 51.0 meV per GPa.", "The least direct gap changes by +27 meV when squeezed and by −28 meV when stretched, so its dE/d ln V is −1.37 eV and its dE/dP is 65.0 meV per GPa."]}, "run_times": {"this_property": ["r²SCAN relaxation in a fixed cell, 9 runs (12 atoms, 240 k-points): from 15 s (3 steps) to 49 s (5 steps) on 16 vCPUs, summing to 4.7 min.", "r²SCAN single point with band energies, 3 runs (12 atoms, bands at 56 k-points): from 12 s to 13 s (both of those: 48 k-points) on 4 vCPUs (AMD EPYC), summing to 38 s.", "Together these used 78 vCPU-minutes."]}}